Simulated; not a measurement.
{"formula": "PuCm2O6", "space_group": "P-3m1", "property": "optical response and colour of a metal", "method": {"name": "r²SCAN+U (U = 1 eV on Pu)", "program": "dft", "known_error": "In our tests on 21 metals, its reflectance near 633 nm missed the measured one by 4 percentage points in the median, but by 19 to 28 in copper, TiN and AuAl₂, and in an earlier test by 38 in VN."}, "notes": ["The spectrum is that of independent particles, without local fields or spin–orbit coupling. The free electrons' damping isn't calculated, but taken as 0.1 eV. The transitions between bands are smeared by 0.1 eV, and their lifetimes, which would smooth peaks and dips, are left out.", "A reflectance is a flat surface's at normal incidence, and the colour is that of its mirror reflection in daylight. They and ε are means over polarisations. The film is free-standing and has that mean ε, and the sunlight is AM1.5G. The sphere is far smaller than the wavelength, and a value for a range is a mean over photon energy.", "The remaining notes are on the crystal's structure and ground state.", "Nearly all the compounds of Cm from which the hull is built are copies of like elements' compounds, so a missing competing phase is likelier than usual.", "r²SCAN+U can choose the wrong magnetic order, or give one to a crystal that really has none."], "caution": "Some of these results are doubtful; see the notes after them.", "structure": {"cell": {"a": 3.875, "c": 9.159}, "sites": [["Pu", "1a", 0, 0, 0], ["Cm", "2d", "1/3", "2/3", 0.3325], ["O", "2c", 0, 0, 0.2307], ["O", "2d", "1/3", "2/3", 0.0701], ["O", "2d", "1/3", "2/3", 0.5889]], "relaxed_in": "r²SCAN+U (U = 1 eV on Pu)", "starting_structure": "a guess, made by putting other elements into another crystal's structure, with its cell estimated from like compounds, by learned potentials and a fit to DFT's volumes"}, "values": {"unscreened_plasma_energy_of_free_electrons_eV": null, "polarisation_of_plasmon_and_onset": "none, as they are those of the mean ε", "lowest_plasmon_eV": null, "interband_onset_eV": null, "reflectance_percent": {"450 nm": 17, "550 nm": 21, "633 nm": 24, "650 nm": 25}, "permittivity_at_633_nm": {"ε1": 3.7, "ε2": 4.8}, "interband_ε2": {"0.5 eV": 1.7, "0.75 eV": 2.9, "1 eV": 1.9, "1.25 eV": 2.8, "1.5 eV": 6.2, "2 eV": 4.5, "3 eV": 2.4, "5 eV": 4.6}, "colour_CIELAB": {"L*": 53, "a*": 1, "b*": 7, "C*": 8}, "sunlight_absorbed_by_an_opaque_piece_percent": 77, "daylight_through_a_10_nm_film_percent": 66, "width_of_hyperbolic_range_eV": 0.02, "absorption_of_a_small_sphere_in_water_um2_per_um3": {"400 to 700 nm": 12, "700 to 1350 nm": 4.1}, "mean_interband_ε2_from_800_to_2500_nm": 3.1}, "ground_state": {"method": "r²SCAN+U", "program": "dft", "energy_above_hull_meV_per_atom": 0, "magnetic_order": "ferromagnetic", "kind_of_order_is_decided_in_this_method": false}, "notes_on_the_results": {"notes": ["In this method it is a semimetal, whose few free carriers depend on how the Fermi level is smeared. Their plasma energy comes out about 1.2 eV (1.5 across c and 0.2 along c), which is too rough to count as a value, and the plasmon gets none either.", "Up to 8 eV, the mean ε₂ of the transitions between bands has local peaks of 7.1 at 1.7 eV, 4.6 at 5.0 eV, 4.7 at 6.0 eV and 4.4 at 7.0 eV. It is already over 1 at 0.3 eV, the lowest energy that is looked at, so no onset is given.", "At 633 nm, by axis, ε is 4.5 + 3.2i across c and 2.2 + 8.2i along c. Depending on the polarisation, it reflects 19% across c and 34% along c, a contrast of 16 points by the unrounded values.", "Between 0.5 and 5 eV, a small sphere of it in water absorbs with its most prominent peak at 2.44 eV, where its cross-section for each volume is 14 μm² per μm³ and ε is 2.2 + 5.0i for the polarisation that absorbs most. By 5 eV that cross-section has risen further, to 27. The sphere's plasmon needs ε₁ near −3.5 and a small ε₂.", "From 0.3 eV, the lowest energy that is looked at, to 0.53 eV, ε₁ is negative for one polarisation and positive for another. But to count as hyperbolic it has to be larger in size than ε₂ in both, and no such range is 0.05 eV wide. Within that stretch it comes nearest at 0.44 eV, where ε is −5.0 + 4.3i across c and 4.7 + 4.2i along c.", "These are the figures of the magnetic order that is given, and can change much with that order. The plasma energy and colour can be far off if the moments are false. Correlation, which makes the electrons of a narrow f band heavier, is left out, so the real plasma energies are probably lower. r²SCAN+U misplaces the f levels of Pu and Cm, so the transitions from or to them are unreliable.", "The remaining notes are on the crystal's structure and ground state.", "The ground state's moments on plutonium are the spins alone, without the orbital moments that spin–orbit coupling brings. The real moments on plutonium, and their order, may be quite different, or they may vanish.", "The magnetic order is undecided, since the lowest states are too close to rank with confidence.", "The crystal comes out as a metal with its U, which suits insulators: a U favours moments, and an order of charges or orbitals that would open a gap can be missed."]}, "run_times": {"this_property": ["r²SCAN+U single point with independent-particle optics (9 atoms, 1,536 k-points, 74 empty bands, k·p interpolation between the k-points, spin-polarised): 17 min on 16 vCPUs (Intel Xeon)."]}}